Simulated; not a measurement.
{"formula": "Ga2AsSe4", "space_group": "P4/nnc", "property": "spin–orbit splittings at the band edges", "method": {"name": "r²SCAN with spin–orbit coupling", "program": "dft", "known_error": "In our tests on 11 semiconductors with no atom heavier than tellurium, r²SCAN's split-off energies were typically 5% under the measured ones (in Carrier and Wei, arXiv:cond-mat/0403409), while its gaps are usually too narrow, and its spin splittings have had only one test against measurement (Sakano et al., arXiv:1205.3005)."}, "notes": ["The bands, and so the gap, were made self-consistent with spin–orbit coupling, with no atom moved.", "The crystal has an inversion, which with time reversal keeps every level twofold, so no band's spins are split.", "Coordinates of k are in the reciprocal axes of the conventional cell.", "The remaining notes are on the crystal's structure and ground state.", "The gap in r²SCAN+rVV10 is typically 20 to 30% too narrow, by our tests."], "values": {"r²SCAN_gap_without_the_coupling_eV": 1.77, "r²SCAN_gap_with_the_coupling_eV": 1.72, "valence_top_at": "near k = (0.5, 0.5, 0.25)", "conduction_bottom_at": "near k = (0.19, 0.19, 0)", "valence_spin_splitting_meV": 0, "valence_spin_splitting_coefficient_α_eV_Å": 0, "conduction_spin_splitting_meV": 0, "conduction_spin_splitting_coefficient_α_eV_Å": 0}, "structure": {"origin_choice": 2, "cell": {"a": 7.45, "c": 12.554}, "sites": [["Ga", "4c", 0.25, 0.75, 0.75], ["Ga", "4d", 0.25, 0.75, 0], ["As", "4e", 0.25, 0.25, 0.1425], ["Se", "16k", 0.0743, 0.5757, 0.6264]], "relaxed_in": "r²SCAN+rVV10", "starting_structure": "a guess, made by putting other elements into another crystal's structure, and relaxing or resizing it with learned potentials"}, "ground_state": {"method": "r²SCAN+rVV10", "program": "dft", "energy_above_hull_meV_per_atom": 43, "magnetic_order": "none"}, "notes_on_the_results": {"notes": ["Without the coupling, neither edge is a threefold level that lies clear of the other bands, so no split-off energy is given."]}, "run_times": {"this_property": ["r²SCAN single point (28 atoms, 18 k-points): 20 s on 4 vCPUs (Intel Xeon).", "r²SCAN single point (28 atoms, 75 k-points): 9 s on 16 vCPUs (AMD EPYC).", "r²SCAN single point with band energies, 2 runs (28 atoms, 18 k-points): 11 s (bands at 13 k-points) and 17 s (bands at 24 k-points) on 16 vCPUs (AMD EPYC).", "r²SCAN+SOC single point with band energies (28 atoms, 18 k-points, with a search for the band edges over many further k-points): 54 s on 16 vCPUs (Intel Xeon).", "Together these used 26 vCPU-minutes."]}}